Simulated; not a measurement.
{"formula": "Ag2RuF6", "space_group": "P4_2/mnm", "property": "phonon spectrum", "method": {"name": "harmonic phonons by finite displacements in r²SCAN", "program": "Our DFT code for the forces and phonopy 4.13 for the interpolation, with our own scripts for the force constants and sums", "known_error": "In our tests of r²SCAN, 11 of 136 crystals with a measured structure had an imaginary mode, and in 7 crystals whose lowest mode was at 20i to 73i cm⁻¹, VASP's lay within 9 cm⁻¹ of it."}, "notes": ["The force constants are from frozen waves at 6 distinct wavevectors, on a superlattice that is at least 10 Å across.", "The LO–TO splitting is from Born charges and ε∞ found by perturbation theory in our DFT code with PBEsol+U, on the crystal as relaxed in PBEsol+U, with a U of 3.5 eV on Ru, so the longitudinal modes and the highest frequency are less sure than the rest.", "The optical frequencies at Γ are without the shift of the longitudinal modes.", "The zone's boundary is listed only where a wave doubles the cell.", "The dispersion's lines are in the reciprocal axes of the conventional cell, and run from Γ up to the wave that doubles the primitive cell. A point with * is interpolated, which is least sure for the lowest branches, and can make a real mode imaginary. At ζ = 0 the longitudinal modes have their shift for that direction.", "A negative frequency is an imaginary one.", "The remaining notes are on the crystal's structure and ground state.", "r²SCAN can choose the wrong magnetic order, or give one to a crystal that really has none."], "caution": "Some of these results are doubtful; see the notes after them.", "values": {"has_imaginary_modes": true, "most_imaginary_frequency_cm-1": -40, "most_imaginary_at": "Γ", "highest_frequency_cm-1": 610, "optical_frequencies_at_gamma_cm-1": [-40, -34, 13, 13, 35, 35, 72, 74, 74, 78, 78, 97, 102, 102, 109, 123, 131, 131, 136, 164, 167, 177, 177, 188, 190, 213, 213, 216, 216, 226, 226, 244, 259, 259, 260, 263, 280, 314, 331, 493, 494, 511, 511, 518, 528, 528, 561, 561, 573, 573, 579], "highest_longitudinal_frequency_at_gamma_cm-1": 609, "frequencies_at_zone_boundary_cm-1": {"Z": [-37, -37, 10, 10, 12, 12, 35, 35, 61, 61, 64, 64, 87, 87, 91, 91, 100, 100, 131, 131, 150, 150, 165, 165, 176, 176, 189, 189, 212, 212, 216, 216, 226, 226, 260, 260, 260, 260, 262, 262, 329, 329, 493, 493, 511, 511, 528, 528, 561, 561, 573, 573, 579, 579], "M": [-18, -18, 23, 23, 34, 34, 47, 47, 51, 51, 72, 72, 85, 85, 100, 100, 102, 102, 127, 127, 135, 135, 158, 158, 171, 171, 176, 176, 213, 213, 228, 228, 235, 235, 248, 248, 255, 255, 267, 267, 332, 332, 512, 512, 516, 516, 531, 531, 535, 535, 570, 570, 571, 571], "A": [-5, -5, 30, 30, 34, 34, 38, 38, 59, 59, 72, 72, 87, 87, 94, 94, 97, 97, 131, 131, 135, 135, 158, 158, 171, 171, 177, 177, 211, 211, 227, 227, 235, 235, 248, 248, 254, 254, 268, 268, 333, 333, 512, 512, 513, 513, 534, 534, 535, 535, 570, 570, 571, 571], "R": [5, 5, 10, 10, 49, 49, 55, 55, 68, 68, 72, 72, 90, 90, 93, 93, 106, 106, 113, 113, 137, 137, 158, 158, 162, 162, 182, 182, 200, 200, 230, 230, 233, 233, 251, 251, 260, 260, 266, 266, 333, 333, 503, 503, 508, 508, 518, 518, 537, 537, 569, 569, 607, 607], "X": [7, 7, 28, 28, 36, 36, 50, 50, 72, 72, 83, 83, 85, 85, 93, 93, 100, 100, 121, 121, 135, 135, 156, 156, 163, 163, 182, 182, 201, 201, 229, 229, 233, 233, 254, 254, 259, 259, 265, 265, 333, 333, 503, 503, 505, 505, 521, 521, 538, 538, 569, 569, 606, 606]}, "dispersion_cm-1": {"(ζ, 0, 0)": {"ζ = 0": [-40, -34, 0, 0, 0, 13, 13, 35, 36, 72, 74, 74, 78, 90, 97, 102, 102, 109, 123, 131, 136, 140, 164, 167, 177, 177, 188, 190, 213, 214, 216, 216, 226, 228, 244, 259, 259, 260, 263, 280, 314, 331, 493, 494, 511, 511, 518, 528, 540, 561, 573, 573, 579, 608], "ζ = 1/4*": [-29, -23, 18, 28, 29, 31, 33, 51, 56, 63, 77, 79, 81, 82, 97, 99, 100, 110, 126, 127, 133, 137, 162, 164, 167, 168, 184, 185, 205, 208, 220, 223, 229, 231, 250, 259, 259, 262, 262, 272, 322, 334, 492, 498, 506, 510, 525, 527, 533, 562, 568, 572, 585, 610], "ζ = 1/2": [7, 7, 28, 28, 36, 36, 50, 50, 72, 72, 83, 83, 85, 85, 93, 93, 100, 100, 121, 121, 135, 135, 156, 156, 163, 163, 182, 182, 201, 201, 229, 229, 233, 233, 254, 254, 259, 259, 265, 265, 333, 333, 503, 503, 505, 505, 521, 521, 538, 538, 569, 569, 606, 606]}, "(ζ, ζ, 0)": {"ζ = 0": [-40, -34, 0, 0, 0, 13, 13, 35, 36, 72, 74, 74, 78, 90, 97, 102, 102, 109, 123, 131, 136, 140, 164, 167, 177, 177, 188, 190, 213, 214, 216, 216, 226, 228, 244, 259, 259, 260, 263, 280, 314, 331, 493, 494, 511, 511, 518, 528, 540, 561, 573, 573, 579, 608], "ζ = 1/4*": [-12, -7, 6, 20, 22, 39, 42, 45, 60, 73, 73, 81, 85, 90, 93, 94, 101, 105, 121, 127, 134, 135, 159, 161, 162, 177, 178, 179, 202, 214, 223, 224, 231, 233, 251, 255, 258, 263, 264, 268, 325, 336, 496, 502, 506, 511, 526, 532, 543, 552, 567, 567, 580, 603], "ζ = 1/2": [-18, -18, 23, 23, 34, 34, 47, 47, 51, 51, 72, 72, 85, 85, 100, 100, 102, 102, 127, 127, 135, 135, 158, 158, 171, 171, 176, 176, 213, 213, 228, 228, 235, 235, 248, 248, 255, 255, 267, 267, 332, 332, 512, 512, 516, 516, 531, 531, 535, 535, 570, 570, 571, 571]}, "(0, 0, ζ)": {"ζ = 0": [-40, -34, 0, 0, 0, 13, 13, 35, 35, 72, 74, 74, 78, 78, 97, 102, 102, 109, 123, 131, 131, 161, 164, 167, 177, 177, 188, 190, 213, 213, 216, 216, 226, 226, 244, 259, 259, 260, 263, 280, 314, 337, 493, 494, 511, 511, 528, 528, 561, 561, 573, 573, 573, 579], "ζ = 1/4*": [-39, -35, 6, 6, 13, 13, 32, 35, 35, 67, 67, 74, 86, 86, 93, 94, 102, 102, 131, 131, 136, 158, 164, 166, 176, 176, 188, 190, 213, 213, 216, 216, 226, 226, 249, 259, 259, 261, 262, 273, 320, 335, 493, 494, 511, 511, 528, 528, 561, 561, 573, 573, 576, 580], "ζ = 1/2": [-37, -37, 10, 10, 12, 12, 35, 35, 61, 61, 64, 64, 87, 87, 91, 91, 100, 100, 131, 131, 150, 150, 165, 165, 176, 176, 189, 189, 212, 212, 216, 216, 226, 226, 260, 260, 260, 260, 262, 262, 329, 329, 493, 493, 511, 511, 528, 528, 561, 561, 573, 573, 579, 579]}}, "density_of_states": {"bin_width_cm-1": 40, "percent_of_modes": [9, 11, 12, 8, 10, 11, 11, 0, 4, 0, 0, 0, 7, 7, 6, 1], "percent_imaginary": 2.1}, "mean_frequency_cm-1": null, "zero_point_energy_meV_per_atom": null, "vibrational_entropy_J_per_K_mol_atoms": null, "isochoric_heat_capacity_J_per_K_mol_atoms": null}, "structure": {"cell": {"a": 5.153, "c": 10.57}, "sites": [["Ag", "4e", 0, 0, 0.3356], ["Ru", "2a", 0, 0, 0], ["F", "4f", 0.2596, 0.2596, 0], ["F", "8j", 0.3202, 0.3202, 0.3627]], "relaxed_in": "r²SCAN", "starting_structure": "a calculated one from the Open Quantum Materials Database"}, "ground_state": {"method": "r²SCAN", "program": "our DFT code", "energy_above_hull_meV_per_atom": 0, "magnetic_order": "ferromagnetic", "kind_of_order_is_decided_in_this_method": false}, "notes_on_the_results": {"notes": ["There are imaginary modes at 4 of the 6 wavevectors that were calculated. The lowest calculated mode is 40i cm⁻¹ at Γ. It has 100% of its kinetic energy on F, and moves the atoms mostly perpendicular to c. F moves furthest. So the crystal would distort at 0 K, unless zero-point motion prevents it. Heat can make such a structure stable, which harmonic phonons can't show.", "The sums over the modes don't count as values, since they need every mode to be real. With every imaginary mode, which is 2.1% of all, taken as a real one of the same size, the sums over the zone give a mean frequency of 234 cm⁻¹, a zero-point energy of 43.5 meV per atom, and at 298 K an entropy of 33.8 and a heat capacity of 21.6 J/(K·mol of atoms). The lowest gap in the spectrum runs from 190 to 200 cm⁻¹.", "The forces are those of its calculated ferromagnetic order at 0 K.", "The remaining notes are on the crystal's structure and ground state.", "The magnetic order is undecided, since the lowest states are too close to rank with confidence.", "The gap depends on the order: in r²SCAN and on the same k-points, another state, with opposed spins and no net moment, has a gap that is 0.09 eV wider.", "Without a U, the gap in r²SCAN of a compound with moments on an open d shell can be several times too narrow.", "The ground state leaves out spin–orbit coupling, which is strong on Ru, and can change or remove the moments, and with them the order and any gap."]}, "run_times": {"this_property": ["Our DFT code, r²SCAN single point, 42 runs (spin-polarised): from 20 s (18 atoms, 256 k-points) to 4.7 min (36 atoms, 128 k-points) on 16 vCPUs (AMD EPYC), summing to 2.2 h.", "Our DFT code, PBEsol+U single point, 5 runs (18 atoms, spin-polarised): from 9 s (18 k-points, light settings) to 33 s (150 k-points) on 4 vCPUs (AMD EPYC), summing to 79 s.", "Our DFT code, PBEsol+U search for the lowest filling of the orbitals, 2 runs (18 atoms, 8 k-points, spin-polarised, light settings): 8 to 35 s each on 4 vCPUs (AMD EPYC).", "Our DFT code, PBEsol+U relaxation (18 atoms, 75 k-points, spin-polarised, 7 steps): 13 s on 16 vCPUs (AMD EPYC).", "Our DFT code, PBEsol+U single point with band energies, 2 runs (18 atoms, 150 k-points, spin-polarised): 11 s (bands at 21 k-points) and 17 s (bands at 46 k-points) on 16 vCPUs (AMD EPYC).", "Our DFT code, PBEsol+U DFPT permittivity and Born charges with their ground state (18 atoms, 72 k-points, further k-points of its own for the field's response, spin-polarised): 42 s on 16 vCPUs (AMD EPYC).", "phonopy, phonon spectrum and thermal properties from given force constants (18 atoms): 4 s on 4 vCPUs (AMD EPYC).", "phonopy, phonon density of states from given force constants (18 atoms): 2 s on 4 vCPUs (AMD EPYC).", "phonopy, phonon dispersion from given force constants (18 atoms): 2 s on 4 vCPUs (AMD EPYC).", "Together these used 36 vCPU-hours."]}}